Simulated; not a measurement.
{"material": "amorphous BLaO₃ on GaN", "family": "amorphous insulators on GaN and silicon carbide", "design": {"channel": "GaN", "host": "La", "guest": "B", "share": 0.5, "nitrogen": 0}, "what": "one periodic stack of amorphous BLaO₃ and GaN(0001), with two interfaces", "formula": "Ga120La23B23H18N120O78", "method": "Quenched from the melt with the learned potential PET-MAD, and partly relaxed in r²SCAN with the channel's inner planes held. The barriers use this stack's line-up, HSE06 edges for the channel, and dielectric-dependent PBE0 edges for the vibrating glass. The channel is two mirrored halves, whose backs are capped with hydrogen and face each other across a gap.", "check_against_measurements": {"summary": "Barriers for holes were compared with 18 photoemission values from three groups, mostly of simple oxides on GaN. A change of insulator within one group's values was 0.63 eV off, against 1.03 eV for predicting no change, but among the metal oxides alone it was hardly better than predicting no change. Barriers for electrons failed the same check (1.6 eV off, no better than no change), and oxynitrides, the interface's own dipole and the other properties are unchecked.", "properties": {"barrier for holes": {"bar": "missed, with an error in a change of 0.63 eV, where 0.5 was allowed and predicting no change gives 1.03", "least_change_taken_as_resolved": "0.65 eV"}}, "failed": {"barrier for electrons": "an error in a change of 1.63 eV, against a bar of 0.50 and 1.60 for predicting no change"}}, "known_limit": "Against 12 measured cases on GaN and SiC, ten of this method's conduction edges were within about 0.8 eV, as often high as low. MgO's was about 3 eV too low, and that of an oxide of Al and Ti 1.5 eV too high. So a change in the barrier for electrons between insulators was no better than predicting none.", "caveats": ["By our own rule, a cell is partly crystallised if its cations' strongest Bragg peak is over half a perfect crystal's. Glassy ones have 0.15 to 0.4 of it, and some lie between.", "The hybrid's gaps of these glasses can miss those of real films by about 2 eV either way. Silica's is 9.9 eV against a measured 8.9 (Afanas'ev and Stesmans, 2000), and MgO's barriers on GaN are 2.3 eV for holes and 0.1 for electrons, against a measured 1.2 and 2.8 (Supardan and colleagues, 2019)."], "against_photoemission": "This very pair wasn't compared. In the check's La₂O₃ on GaN, the barrier for holes is 0.97 eV below one group's measured value. This design may miss by another amount.", "quench_ps": 13.8, "partly_crystallised": false, "strongest_bragg_peak_of_the_cations": 0.202, "barriers_ev": {"electrons": 2.283, "holes": 1.335}, "r2scan_gap_at_one_k_point_ev": 2.365, "largest_force_left_ev_angstrom": 0.213, "structure_from_learned_potential": {"lattice_angstrom": [[9.567, 5.524, 0.0], [-9.567, 5.524, 0.0], [0.0, 0.0, 47.202]], "sites_fractional": [["Ga", 0.9982, 0.4989, 0.5925], ["Ga", 0.168, 0.8354, 0.5929], ["Ga", 0.0006, 0.0048, 0.5959], ["Ga", 0.1661, 0.3331, 0.5936], ["Ga", 0.335, 0.6707, 0.5956], ["Ga", 0.3362, 0.165, 0.5924], ["Ga", 0.5006, 0.4926, 0.5935], ["Ga", 0.6642, 0.8169, 0.5941], ["Ga", 0.5052, 0.993, 0.5947], ["Ga", 0.6608, 0.3282, 0.5946], ["Ga", 0.8367, 0.6619, 0.5953], ["Ga", 0.8348, 0.1667, 0.5918], ["N", 0.1672, 0.6672, 0.5807], ["N", 0.3399, 0.9985, 0.5809], ["N", 0.1676, 0.1659, 0.5809], ["N", 0.3343, 0.5014, 0.5826], ["N", 0.5029, 0.8274, 0.5803], ["N", 0.4992, 0.3291, 0.5786], ["N", 0.6691, 0.6556, 0.58], ["N", 0.8296, 0.9937, 0.5813], ["N", 0.666, 0.1638, 0.5814], ["N", 0.8294, 0.4938, 0.5807], ["N", 0.9974, 0.8351, 0.5817], ["N", 0.0019, 0.3348, 0.5795], ["Ga", 0.1673, 0.667, 0.5393], ["Ga", 0.3349, 0.0, 0.5393], ["Ga", 0.1665, 0.1662, 0.5393], ["Ga", 0.3338, 0.5008, 0.5399], ["Ga", 0.5005, 0.8325, 0.5393], ["Ga", 0.5004, 0.3332, 0.5384], ["Ga", 0.6673, 0.6651, 0.5391], ["Ga", 0.8328, 0.9983, 0.5396], ["Ga", 0.666, 0.1665, 0.5395], ["Ga", 0.832, 0.4992, 0.5393], ["Ga", 0.9987, 0.8336, 0.5398], ["Ga", 0.0005, 0.3339, 0.5386], ["N", 0.0, 0.5, 0.5258], ["N", 0.1667, 0.8333, 0.5258], ["N", 0.0, 0.0, 0.5258], ["N", 0.1667, 0.3333, 0.5258], ["N", 0.3333, 0.6667, 0.5258], ["N", 0.3333, 0.1667, 0.5258], ["N", 0.5, 0.5, 0.5258], ["N", 0.6667, 0.8333, 0.5258], ["N", 0.5, 0.0, 0.5258], ["N", 0.6667, 0.3333, 0.5258], ["N", 0.8333, 0.6667, 0.5258], ["N", 0.8333, 0.1667, 0.5258], ["Ga", 0.0, 0.5, 0.4844], ["Ga", 0.1667, 0.8333, 0.4844], ["Ga", 0.0, 0.0, 0.4844], ["Ga", 0.1667, 0.3333, 0.4844], ["Ga", 0.3333, 0.6667, 0.4844], ["Ga", 0.3333, 0.1667, 0.4844], ["Ga", 0.5, 0.5, 0.4844], ["Ga", 0.6667, 0.8333, 0.4844], ["Ga", 0.5, 0.0, 0.4844], ["Ga", 0.6667, 0.3333, 0.4844], ["Ga", 0.8333, 0.6667, 0.4844], ["Ga", 0.8333, 0.1667, 0.4844], ["N", 0.1667, 0.6667, 0.4708], ["N", 0.3333, 1.0, 0.4708], ["N", 0.1667, 0.1667, 0.4708], ["N", 0.3333, 0.5, 0.4708], ["N", 0.5, 0.8333, 0.4708], ["N", 0.5, 0.3333, 0.4708], ["N", 0.6667, 0.6667, 0.4708], ["N", 0.8333, 1.0, 0.4708], ["N", 0.6667, 0.1667, 0.4708], ["N", 0.8333, 0.5, 0.4708], ["N", 0.0, 0.8333, 0.4708], ["N", 1.0, 0.3333, 0.4708], ["Ga", 0.1667, 0.6667, 0.4293], ["Ga", 0.3333, 1.0, 0.4293], ["Ga", 0.1667, 0.1667, 0.4293], ["Ga", 0.3333, 0.5, 0.4293], ["Ga", 0.5, 0.8333, 0.4293], ["Ga", 0.5, 0.3333, 0.4293], ["Ga", 0.6667, 0.6667, 0.4293], ["Ga", 0.8333, 1.0, 0.4293], ["Ga", 0.6667, 0.1667, 0.4293], ["Ga", 0.8333, 0.5, 0.4293], ["Ga", 0.0, 0.8333, 0.4293], ["Ga", 1.0, 0.3333, 0.4293], ["N", 0.0, 0.5, 0.4158], ["N", 0.1667, 0.8333, 0.4158], ["N", 0.0, 0.0, 0.4158], ["N", 0.1667, 0.3333, 0.4158], ["N", 0.3333, 0.6667, 0.4158], ["N", 0.3333, 0.1667, 0.4158], ["N", 0.5, 0.5, 0.4158], ["N", 0.6667, 0.8333, 0.4158], ["N", 0.5, 0.0, 0.4158], ["N", 0.6667, 0.3333, 0.4158], ["N", 0.8333, 0.6667, 0.4158], ["N", 0.8333, 0.1667, 0.4158], ["Ga", 0.0, 0.5, 0.3743], ["Ga", 0.1667, 0.8333, 0.3743], ["Ga", 0.0, 0.0, 0.3743], ["Ga", 0.1667, 0.3333, 0.3743], ["Ga", 0.3333, 0.6667, 0.3743], ["Ga", 0.3333, 0.1667, 0.3743], ["Ga", 0.5, 0.5, 0.3743], ["Ga", 0.6667, 0.8333, 0.3743], ["Ga", 0.5, 0.0, 0.3743], ["Ga", 0.6667, 0.3333, 0.3743], ["Ga", 0.8333, 0.6667, 0.3743], ["Ga", 0.8333, 0.1667, 0.3743], ["N", 0.1667, 0.6667, 0.3608], ["N", 0.3333, 1.0, 0.3608], ["N", 0.1667, 0.1667, 0.3608], ["N", 0.3333, 0.5, 0.3608], ["N", 0.5, 0.8333, 0.3608], ["N", 0.5, 0.3333, 0.3608], ["N", 0.6667, 0.6667, 0.3608], ["N", 0.8333, 1.0, 0.3608], ["N", 0.6667, 0.1667, 0.3608], ["N", 0.8333, 0.5, 0.3608], ["N", 0.0, 0.8333, 0.3608], ["N", 1.0, 0.3333, 0.3608], ["H", 0.3333, 1.0, 0.3392], ["H", 0.1667, 0.1667, 0.3392], ["H", 0.3333, 0.5, 0.3392], ["H", 0.5, 0.8333, 0.3392], ["H", 0.6667, 0.6667, 0.3392], ["H", 0.6667, 0.1667, 0.3392], ["H", 0.8333, 0.5, 0.3392], ["H", 0.0, 0.8333, 0.3392], ["H", 1.0, 0.3333, 0.3392], ["Ga", 0.0014, 0.4983, 0.0018], ["Ga", 0.1673, 0.8327, 0.0012], ["Ga", 0.9943, 0.9983, 0.0029], ["Ga", 0.1697, 0.3315, 0.9989], ["Ga", 0.33, 0.6611, 0.9974], ["Ga", 0.3286, 0.1608, 0.9994], ["Ga", 0.5044, 0.5014, 0.0003], ["Ga", 0.6666, 0.8289, 0.9993], ["Ga", 0.4927, 0.994, 0.0014], ["Ga", 0.6662, 0.3316, 0.0004], ["Ga", 0.8343, 0.6613, 0.0022], ["Ga", 0.8331, 0.1618, 0.0006], ["N", 0.1664, 0.6653, 0.0134], ["N", 0.331, 0.9989, 0.015], ["N", 0.1643, 0.1641, 0.0139], ["N", 0.3347, 0.4986, 0.0131], ["N", 0.4981, 0.8286, 0.0127], ["N", 0.4979, 0.3288, 0.0129], ["N", 0.6705, 0.6663, 0.0142], ["N", 0.8271, 0.9955, 0.015], ["N", 0.6645, 0.1621, 0.0122], ["N", 0.8338, 0.4957, 0.0156], ["N", 0.9995, 0.8318, 0.0134], ["N", 0.0009, 0.3307, 0.013], ["Ga", 0.1675, 0.6667, 0.0549], ["Ga", 0.3332, 0.0005, 0.0556], ["Ga", 0.1672, 0.1673, 0.0551], ["Ga", 0.3335, 0.5002, 0.0544], ["Ga", 0.4997, 0.832, 0.0544], ["Ga", 0.4995, 0.3327, 0.0546], ["Ga", 0.667, 0.6669, 0.0553], ["Ga", 0.8317, 0.999, 0.0557], ["Ga", 0.6665, 0.1662, 0.0547], ["Ga", 0.8334, 0.4993, 0.056], ["Ga", 0.0002, 0.833, 0.0553], ["Ga", 0.0007, 0.3329, 0.0548], ["N", 0.0, 0.5, 0.0686], ["N", 0.1667, 0.8333, 0.0686], ["N", 0.0, 0.0, 0.0686], ["N", 0.1667, 0.3333, 0.0686], ["N", 0.3333, 0.6667, 0.0686], ["N", 0.3333, 0.1667, 0.0686], ["N", 0.5, 0.5, 0.0686], ["N", 0.6667, 0.8333, 0.0686], ["N", 0.5, 0.0, 0.0686], ["N", 0.6667, 0.3333, 0.0686], ["N", 0.8333, 0.6667, 0.0686], ["N", 0.8333, 0.1667, 0.0686], ["Ga", 0.0, 0.5, 0.11], ["Ga", 0.1667, 0.8333, 0.11], ["Ga", 0.0, 0.0, 0.11], ["Ga", 0.1667, 0.3333, 0.11], ["Ga", 0.3333, 0.6667, 0.11], ["Ga", 0.3333, 0.1667, 0.11], ["Ga", 0.5, 0.5, 0.11], ["Ga", 0.6667, 0.8333, 0.11], ["Ga", 0.5, 0.0, 0.11], ["Ga", 0.6667, 0.3333, 0.11], ["Ga", 0.8333, 0.6667, 0.11], ["Ga", 0.8333, 0.1667, 0.11], ["N", 0.1667, 0.6667, 0.1236], ["N", 0.3333, 1.0, 0.1236], ["N", 0.1667, 0.1667, 0.1236], ["N", 0.3333, 0.5, 0.1236], ["N", 0.5, 0.8333, 0.1236], ["N", 0.5, 0.3333, 0.1236], ["N", 0.6667, 0.6667, 0.1236], ["N", 0.8333, 1.0, 0.1236], ["N", 0.6667, 0.1667, 0.1236], ["N", 0.8333, 0.5, 0.1236], ["N", 0.0, 0.8333, 0.1236], ["N", 1.0, 0.3333, 0.1236], ["Ga", 0.1667, 0.6667, 0.1651], ["Ga", 0.3333, 1.0, 0.1651], ["Ga", 0.1667, 0.1667, 0.1651], ["Ga", 0.3333, 0.5, 0.1651], ["Ga", 0.5, 0.8333, 0.1651], ["Ga", 0.5, 0.3333, 0.1651], ["Ga", 0.6667, 0.6667, 0.1651], ["Ga", 0.8333, 1.0, 0.1651], ["Ga", 0.6667, 0.1667, 0.1651], ["Ga", 0.8333, 0.5, 0.1651], ["Ga", 0.0, 0.8333, 0.1651], ["Ga", 1.0, 0.3333, 0.1651], ["N", 0.0, 0.5, 0.1786], ["N", 0.1667, 0.8333, 0.1786], ["N", 0.0, 0.0, 0.1786], ["N", 0.1667, 0.3333, 0.1786], ["N", 0.3333, 0.6667, 0.1786], ["N", 0.3333, 0.1667, 0.1786], ["N", 0.5, 0.5, 0.1786], ["N", 0.6667, 0.8333, 0.1786], ["N", 0.5, 0.0, 0.1786], ["N", 0.6667, 0.3333, 0.1786], ["N", 0.8333, 0.6667, 0.1786], ["N", 0.8333, 0.1667, 0.1786], ["Ga", 0.0, 0.5, 0.2201], ["Ga", 0.1667, 0.8333, 0.2201], ["Ga", 0.0, 0.0, 0.2201], ["Ga", 0.1667, 0.3333, 0.2201], ["Ga", 0.3333, 0.6667, 0.2201], ["Ga", 0.3333, 0.1667, 0.2201], ["Ga", 0.5, 0.5, 0.2201], ["Ga", 0.6667, 0.8333, 0.2201], ["Ga", 0.5, 0.0, 0.2201], ["Ga", 0.6667, 0.3333, 0.2201], ["Ga", 0.8333, 0.6667, 0.2201], ["Ga", 0.8333, 0.1667, 0.2201], ["N", 0.1667, 0.6667, 0.2337], ["N", 0.3333, 1.0, 0.2337], ["N", 0.1667, 0.1667, 0.2337], ["N", 0.3333, 0.5, 0.2337], ["N", 0.5, 0.8333, 0.2337], ["N", 0.5, 0.3333, 0.2337], ["N", 0.6667, 0.6667, 0.2337], ["N", 0.8333, 1.0, 0.2337], ["N", 0.6667, 0.1667, 0.2337], ["N", 0.8333, 0.5, 0.2337], ["N", 0.0, 0.8333, 0.2337], ["N", 1.0, 0.3333, 0.2337], ["H", 0.3333, 1.0, 0.2553], ["H", 0.1667, 0.1667, 0.2553], ["H", 0.3333, 0.5, 0.2553], ["H", 0.5, 0.8333, 0.2553], ["H", 0.6667, 0.6667, 0.2553], ["H", 0.6667, 0.1667, 0.2553], ["H", 0.8333, 0.5, 0.2553], ["H", 0.0, 0.8333, 0.2553], ["H", 1.0, 0.3333, 0.2553], ["O", 0.1942, 0.9787, 0.6754], ["La", 0.1289, 0.4967, 0.6705], ["La", 0.1174, 0.0032, 0.9279], ["O", 0.2902, 0.5032, 0.8472], ["O", 0.1751, 0.3291, 0.9599], ["La", 0.2726, 0.2829, 0.8532], ["B", 0.8869, 0.2298, 0.6893], ["O", 0.0698, 0.9527, 0.8388], ["O", 0.6028, 0.9783, 0.8883], ["O", 0.6676, 0.8159, 0.9602], ["B", 0.9189, 0.0768, 0.9496], ["La", 0.8523, 0.7941, 0.8604], ["La", 0.5439, 0.1334, 0.6769], ["O", 0.3854, 0.1593, 0.7522], ["O", 0.0023, 0.069, 0.6343], ["B", 0.9142, 0.4905, 0.8636], ["B", 0.0568, 0.3732, 0.7927], ["O", 0.4066, 0.0151, 0.7172], ["B", 0.6003, 0.4366, 0.8803], ["O", 0.753, 0.7116, 0.8115], ["La", 0.0296, 0.3513, 0.9292], ["O", 0.8636, 0.641, 0.6351], ["O", 0.2868, 0.8484, 0.8636], ["O", 0.3288, 0.8841, 0.663], ["O", 0.9659, 0.46, 0.8879], ["O", 0.6682, 0.7648, 0.6314], ["O", 0.3593, 0.1934, 0.6312], ["O", 0.6154, 0.3078, 0.6331], ["O", 0.0972, 0.9812, 0.789], ["O", 0.0238, 0.669, 0.7891], ["B", 0.7101, 0.9501, 0.8823], ["O", 0.3088, 0.1456, 0.9606], ["O", 0.4829, 0.3156, 0.6723], ["O", 0.7006, 0.8333, 0.8952], ["O", 0.81, 0.3843, 0.8478], ["O", 0.2953, 0.6423, 0.8971], ["O", 0.6055, 0.424, 0.9087], ["La", 0.6364, 0.4283, 0.8177], ["O", 0.8525, 0.6239, 0.9629], ["B", 0.372, 0.4889, 0.7125], ["B", 0.4633, 0.1373, 0.7333], ["O", 0.0216, 0.6489, 0.6726], ["O", 0.9734, 0.6315, 0.856], ["O", 0.6751, 0.5615, 0.8663], ["B", 0.207, 0.523, 0.8294], ["O", 0.8319, 0.8302, 0.684], ["La", 0.1941, 0.8425, 0.8175], ["O", 0.3828, 0.469, 0.74], ["O", 0.5128, 0.321, 0.8633], ["O", 0.2393, 0.7504, 0.7636], ["B", 0.8719, 0.7767, 0.7061], ["B", 0.08, 0.0289, 0.8146], ["O", 0.5979, 0.2354, 0.7248], ["B", 0.417, 0.8353, 0.6486], ["La", 0.7556, 0.9555, 0.6588], ["La", 0.2634, 0.2449, 0.773], ["O", 0.7998, 0.0055, 0.8597], ["O", 0.9679, 0.4915, 0.9611], ["B", 0.4251, 0.7082, 0.6919], ["O", 0.2327, 0.3975, 0.9006], ["B", 0.522, 0.0938, 0.818], ["O", 0.1723, 0.4208, 0.7765], ["O", 0.5363, 0.5154, 0.9622], ["B", 0.4912, 0.3182, 0.6411], ["La", 0.8121, 0.3639, 0.7476], ["O", 0.2578, 0.6532, 0.8177], ["B", 0.0947, 0.6661, 0.7656], ["La", 0.8146, 0.1911, 0.8295], ["La", 0.3821, 0.6406, 0.772], ["La", 0.1822, 0.8154, 0.7124], ["B", 0.3288, 0.5391, 0.9015], ["O", 0.7339, 0.4794, 0.7727], ["O", 0.4008, 0.3628, 0.8093], ["O", 0.959, 0.9929, 0.964], ["La", 0.4943, 0.8103, 0.9331], ["O", 0.9886, 0.8539, 0.7225], ["O", 0.9986, 0.5235, 0.6315], ["O", 0.5541, 0.9973, 0.8293], ["O", 0.8586, 0.1481, 0.9615], ["La", 0.4478, 0.7627, 0.8542], ["O", 0.4994, 0.4502, 0.6316], ["B", 0.2249, 0.9131, 0.6543], ["O", 0.5257, 0.9593, 0.6334], ["O", 0.9225, 0.2864, 0.7842], ["La", 0.2183, 0.1951, 0.6695], ["O", 0.4787, 0.6215, 0.6992], ["O", 0.9379, 0.3552, 0.7019], ["O", 0.2971, 0.6737, 0.702], ["O", 0.3183, 0.9272, 0.9205], ["O", 0.7506, 0.1284, 0.6898], ["O", 0.188, 0.8577, 0.9618], ["O", 0.0185, 0.6017, 0.7416], ["O", 0.3964, 0.0837, 0.8248], ["La", 0.3817, 0.346, 0.9339], ["O", 0.448, 0.9721, 0.9624], ["B", 0.9924, 0.1967, 0.6399], ["O", 0.6408, 0.7312, 0.7698], ["La", 0.7096, 0.6635, 0.9297], ["O", 0.9619, 0.1072, 0.922], ["O", 0.6306, 0.2077, 0.8046], ["O", 0.2694, 0.4009, 0.6945], ["O", 0.9849, 0.2052, 0.6733], ["O", 0.3353, 0.7036, 0.6344], ["B", 0.6474, 0.7254, 0.7988], ["B", 0.963, 0.6115, 0.6465], ["B", 0.8413, 0.4917, 0.9612], ["O", 0.0954, 0.1602, 0.8171], ["O", 0.959, 0.7946, 0.9046], ["O", 0.5379, 0.7188, 0.8136], ["O", 0.2762, 0.1458, 0.8935], ["O", 0.8644, 0.1836, 0.6305], ["O", 0.3153, 0.6593, 0.9592], ["B", 0.3196, 0.9256, 0.9499], ["O", 0.7806, 0.6387, 0.7132], ["O", 0.4645, 0.5834, 0.9083], ["La", 0.8538, 0.7131, 0.7637], ["O", 0.1574, 0.8772, 0.6297], ["La", 0.6639, 0.5919, 0.6675], ["La", 0.4388, 0.0787, 0.8794], ["La", 0.1167, 0.7061, 0.8981], ["O", 0.0735, 0.4116, 0.8218], ["O", 0.1269, 0.3209, 0.6331], ["O", 0.7176, 0.3706, 0.9623], ["O", 0.4988, 0.8175, 0.6735]]}, "structure_after_r2scan": {"lattice_angstrom": [[9.567, 5.524, 0.0], [-9.567, 5.524, 0.0], [0.0, 0.0, 47.202]], "sites_fractional": [["Ga", 0.9998, 0.5018, 0.5929], ["Ga", 0.1689, 0.8385, 0.593], ["Ga", 0.0028, 0.0082, 0.5966], ["Ga", 0.1683, 0.337, 0.5938], ["Ga", 0.3369, 0.675, 0.596], ["Ga", 0.3374, 0.1677, 0.5928], ["Ga", 0.5019, 0.4958, 0.5933], ["Ga", 0.6658, 0.8202, 0.5943], ["Ga", 0.5067, 0.9967, 0.5944], ["Ga", 0.6625, 0.3314, 0.5945], ["Ga", 0.8381, 0.6646, 0.5955], ["Ga", 0.8367, 0.1701, 0.5922], ["N", 0.1688, 0.6703, 0.5809], ["N", 0.341, 0.0014, 0.5808], ["N", 0.169, 0.1692, 0.5811], ["N", 0.3358, 0.5053, 0.5825], ["N", 0.5045, 0.8305, 0.5803], ["N", 0.5004, 0.3316, 0.5785], ["N", 0.6707, 0.6588, 0.5801], ["N", 0.8318, 0.997, 0.5816], ["N", 0.6681, 0.1672, 0.5812], ["N", 0.8312, 0.4967, 0.5807], ["N", 0.9983, 0.8378, 0.5817], ["N", 0.0037, 0.338, 0.5796], ["Ga", 0.1676, 0.6674, 0.5395], ["Ga", 0.335, 0.0005, 0.5394], ["Ga", 0.1665, 0.1665, 0.5396], ["Ga", 0.3338, 0.5013, 0.5401], ["Ga", 0.5006, 0.8327, 0.5394], ["Ga", 0.5004, 0.3333, 0.5385], ["Ga", 0.6677, 0.6655, 0.5393], ["Ga", 0.8331, 0.9987, 0.5399], ["Ga", 0.6663, 0.1669, 0.5395], ["Ga", 0.8323, 0.4996, 0.5395], ["Ga", 0.9987, 0.834, 0.54], ["Ga", 0.0007, 0.3344, 0.5388], ["N", 0.0, 0.5, 0.5258], ["N", 0.1667, 0.8333, 0.5258], ["N", 0.0, 0.0, 0.5258], ["N", 0.1667, 0.3333, 0.5258], ["N", 0.3333, 0.6667, 0.5258], ["N", 0.3333, 0.1667, 0.5258], ["N", 0.5, 0.5, 0.5258], ["N", 0.6667, 0.8333, 0.5258], ["N", 0.5, 0.0, 0.5258], ["N", 0.6667, 0.3333, 0.5258], ["N", 0.8333, 0.6667, 0.5258], ["N", 0.8333, 0.1667, 0.5258], ["Ga", 0.0, 0.5, 0.4844], ["Ga", 0.1667, 0.8333, 0.4844], ["Ga", 0.0, 0.0, 0.4844], ["Ga", 0.1667, 0.3333, 0.4844], ["Ga", 0.3333, 0.6667, 0.4844], ["Ga", 0.3333, 0.1667, 0.4844], ["Ga", 0.5, 0.5, 0.4844], ["Ga", 0.6667, 0.8333, 0.4844], ["Ga", 0.5, 0.0, 0.4844], ["Ga", 0.6667, 0.3333, 0.4844], ["Ga", 0.8333, 0.6667, 0.4844], ["Ga", 0.8333, 0.1667, 0.4844], ["N", 0.1667, 0.6667, 0.4708], ["N", 0.3333, 1.0, 0.4708], ["N", 0.1667, 0.1667, 0.4708], ["N", 0.3333, 0.5, 0.4708], ["N", 0.5, 0.8333, 0.4708], ["N", 0.5, 0.3333, 0.4708], ["N", 0.6667, 0.6667, 0.4708], ["N", 0.8333, 1.0, 0.4708], ["N", 0.6667, 0.1667, 0.4708], ["N", 0.8333, 0.5, 0.4708], ["N", 0.0, 0.8333, 0.4708], ["N", 1.0, 0.3333, 0.4708], ["Ga", 0.1667, 0.6667, 0.4293], ["Ga", 0.3333, 1.0, 0.4293], ["Ga", 0.1667, 0.1667, 0.4293], ["Ga", 0.3333, 0.5, 0.4293], ["Ga", 0.5, 0.8333, 0.4293], ["Ga", 0.5, 0.3333, 0.4293], ["Ga", 0.6667, 0.6667, 0.4293], ["Ga", 0.8333, 1.0, 0.4293], ["Ga", 0.6667, 0.1667, 0.4293], ["Ga", 0.8333, 0.5, 0.4293], ["Ga", 0.0, 0.8333, 0.4293], ["Ga", 1.0, 0.3333, 0.4293], ["N", 0.0, 0.5, 0.4158], ["N", 0.1667, 0.8333, 0.4158], ["N", 0.0, 0.0, 0.4158], ["N", 0.1667, 0.3333, 0.4158], ["N", 0.3333, 0.6667, 0.4158], ["N", 0.3333, 0.1667, 0.4158], ["N", 0.5, 0.5, 0.4158], ["N", 0.6667, 0.8333, 0.4158], ["N", 0.5, 0.0, 0.4158], ["N", 0.6667, 0.3333, 0.4158], ["N", 0.8333, 0.6667, 0.4158], ["N", 0.8333, 0.1667, 0.4158], ["Ga", 0.0, 0.5, 0.3743], ["Ga", 0.1667, 0.8333, 0.3743], ["Ga", 0.0, 0.0, 0.3743], ["Ga", 0.1667, 0.3333, 0.3743], ["Ga", 0.3333, 0.6667, 0.3743], ["Ga", 0.3333, 0.1667, 0.3743], ["Ga", 0.5, 0.5, 0.3743], ["Ga", 0.6667, 0.8333, 0.3743], ["Ga", 0.5, 0.0, 0.3743], ["Ga", 0.6667, 0.3333, 0.3743], ["Ga", 0.8333, 0.6667, 0.3743], ["Ga", 0.8333, 0.1667, 0.3743], ["N", 0.1667, 0.6667, 0.3608], ["N", 0.3333, 1.0, 0.3608], ["N", 0.1667, 0.1667, 0.3608], ["N", 0.3333, 0.5, 0.3608], ["N", 0.5, 0.8333, 0.3608], ["N", 0.5, 0.3333, 0.3608], ["N", 0.6667, 0.6667, 0.3608], ["N", 0.8333, 1.0, 0.3608], ["N", 0.6667, 0.1667, 0.3608], ["N", 0.8333, 0.5, 0.3608], ["N", 0.0, 0.8333, 0.3608], ["N", 1.0, 0.3333, 0.3608], ["H", 0.3333, 1.0, 0.3392], ["H", 0.1667, 0.1667, 0.3392], ["H", 0.3333, 0.5, 0.3392], ["H", 0.5, 0.8333, 0.3392], ["H", 0.6667, 0.6667, 0.3392], ["H", 0.6667, 0.1667, 0.3392], ["H", 0.8333, 0.5, 0.3392], ["H", 0.0, 0.8333, 0.3392], ["H", 1.0, 0.3333, 0.3392], ["Ga", 0.001, 0.5008, 0.0014], ["Ga", 0.167, 0.8355, 0.0008], ["Ga", 0.9939, 0.0014, 0.0029], ["Ga", 0.1662, 0.3337, 0.9985], ["Ga", 0.3314, 0.6652, 0.9974], ["Ga", 0.3282, 0.165, 0.9993], ["Ga", 0.5038, 0.503, 0.9999], ["Ga", 0.666, 0.8312, 0.9987], ["Ga", 0.4916, 0.9973, 0.0016], ["Ga", 0.6656, 0.3333, 0.0002], ["Ga", 0.8331, 0.6634, 0.0016], ["Ga", 0.8311, 0.1635, 0.0008], ["N", 0.1661, 0.6679, 0.0132], ["N", 0.3295, 0.0017, 0.0151], ["N", 0.1634, 0.1675, 0.0139], ["N", 0.3336, 0.5003, 0.0127], ["N", 0.4989, 0.8324, 0.0128], ["N", 0.4984, 0.3313, 0.013], ["N", 0.6699, 0.6685, 0.014], ["N", 0.8262, 0.9973, 0.0151], ["N", 0.6636, 0.1646, 0.0126], ["N", 0.8336, 0.4985, 0.0153], ["N", 0.9985, 0.8338, 0.0131], ["N", 0.9987, 0.3329, 0.0132], ["Ga", 0.1674, 0.667, 0.0547], ["Ga", 0.3329, 0.0009, 0.0556], ["Ga", 0.1672, 0.1678, 0.0549], ["Ga", 0.3332, 0.5002, 0.0541], ["Ga", 0.4999, 0.8325, 0.0543], ["Ga", 0.4996, 0.333, 0.0545], ["Ga", 0.6669, 0.6672, 0.055], ["Ga", 0.8314, 0.999, 0.0556], ["Ga", 0.6663, 0.1665, 0.0547], ["Ga", 0.8334, 0.4997, 0.0558], ["Ga", 1.0, 0.8332, 0.055], ["Ga", 0.0005, 0.3333, 0.0548], ["N", 0.0, 0.5, 0.0686], ["N", 0.1667, 0.8333, 0.0686], ["N", 0.0, 0.0, 0.0686], ["N", 0.1667, 0.3333, 0.0686], ["N", 0.3333, 0.6667, 0.0686], ["N", 0.3333, 0.1667, 0.0686], ["N", 0.5, 0.5, 0.0686], ["N", 0.6667, 0.8333, 0.0686], ["N", 0.5, 0.0, 0.0686], ["N", 0.6667, 0.3333, 0.0686], ["N", 0.8333, 0.6667, 0.0686], ["N", 0.8333, 0.1667, 0.0686], ["Ga", 0.0, 0.5, 0.11], ["Ga", 0.1667, 0.8333, 0.11], ["Ga", 0.0, 0.0, 0.11], ["Ga", 0.1667, 0.3333, 0.11], ["Ga", 0.3333, 0.6667, 0.11], ["Ga", 0.3333, 0.1667, 0.11], ["Ga", 0.5, 0.5, 0.11], ["Ga", 0.6667, 0.8333, 0.11], ["Ga", 0.5, 0.0, 0.11], ["Ga", 0.6667, 0.3333, 0.11], ["Ga", 0.8333, 0.6667, 0.11], ["Ga", 0.8333, 0.1667, 0.11], ["N", 0.1667, 0.6667, 0.1236], ["N", 0.3333, 1.0, 0.1236], ["N", 0.1667, 0.1667, 0.1236], ["N", 0.3333, 0.5, 0.1236], ["N", 0.5, 0.8333, 0.1236], ["N", 0.5, 0.3333, 0.1236], ["N", 0.6667, 0.6667, 0.1236], ["N", 0.8333, 1.0, 0.1236], ["N", 0.6667, 0.1667, 0.1236], ["N", 0.8333, 0.5, 0.1236], ["N", 0.0, 0.8333, 0.1236], ["N", 1.0, 0.3333, 0.1236], ["Ga", 0.1667, 0.6667, 0.1651], ["Ga", 0.3333, 1.0, 0.1651], ["Ga", 0.1667, 0.1667, 0.1651], ["Ga", 0.3333, 0.5, 0.1651], ["Ga", 0.5, 0.8333, 0.1651], ["Ga", 0.5, 0.3333, 0.1651], ["Ga", 0.6667, 0.6667, 0.1651], ["Ga", 0.8333, 1.0, 0.1651], ["Ga", 0.6667, 0.1667, 0.1651], ["Ga", 0.8333, 0.5, 0.1651], ["Ga", 0.0, 0.8333, 0.1651], ["Ga", 1.0, 0.3333, 0.1651], ["N", 0.0, 0.5, 0.1786], ["N", 0.1667, 0.8333, 0.1786], ["N", 0.0, 0.0, 0.1786], ["N", 0.1667, 0.3333, 0.1786], ["N", 0.3333, 0.6667, 0.1786], ["N", 0.3333, 0.1667, 0.1786], ["N", 0.5, 0.5, 0.1786], ["N", 0.6667, 0.8333, 0.1786], ["N", 0.5, 0.0, 0.1786], ["N", 0.6667, 0.3333, 0.1786], ["N", 0.8333, 0.6667, 0.1786], ["N", 0.8333, 0.1667, 0.1786], ["Ga", 0.0, 0.5, 0.2201], ["Ga", 0.1667, 0.8333, 0.2201], ["Ga", 0.0, 0.0, 0.2201], ["Ga", 0.1667, 0.3333, 0.2201], ["Ga", 0.3333, 0.6667, 0.2201], ["Ga", 0.3333, 0.1667, 0.2201], ["Ga", 0.5, 0.5, 0.2201], ["Ga", 0.6667, 0.8333, 0.2201], ["Ga", 0.5, 0.0, 0.2201], ["Ga", 0.6667, 0.3333, 0.2201], ["Ga", 0.8333, 0.6667, 0.2201], ["Ga", 0.8333, 0.1667, 0.2201], ["N", 0.1667, 0.6667, 0.2337], ["N", 0.3333, 1.0, 0.2337], ["N", 0.1667, 0.1667, 0.2337], ["N", 0.3333, 0.5, 0.2337], ["N", 0.5, 0.8333, 0.2337], ["N", 0.5, 0.3333, 0.2337], ["N", 0.6667, 0.6667, 0.2337], ["N", 0.8333, 1.0, 0.2337], ["N", 0.6667, 0.1667, 0.2337], ["N", 0.8333, 0.5, 0.2337], ["N", 0.0, 0.8333, 0.2337], ["N", 1.0, 0.3333, 0.2337], ["H", 0.3333, 1.0, 0.2553], ["H", 0.1667, 0.1667, 0.2553], ["H", 0.3333, 0.5, 0.2553], ["H", 0.5, 0.8333, 0.2553], ["H", 0.6667, 0.6667, 0.2553], ["H", 0.6667, 0.1667, 0.2553], ["H", 0.8333, 0.5, 0.2553], ["H", 0.0, 0.8333, 0.2553], ["H", 1.0, 0.3333, 0.2553], ["O", 0.1974, 0.9911, 0.6746], ["La", 0.1357, 0.5088, 0.6707], ["La", 0.1167, 0.0184, 0.9278], ["O", 0.2901, 0.5171, 0.8472], ["O", 0.1603, 0.3347, 0.9597], ["La", 0.271, 0.2903, 0.8494], ["B", 0.8916, 0.243, 0.6886], ["O", 0.0658, 0.9869, 0.8386], ["O", 0.6061, 0.0156, 0.8899], ["O", 0.6676, 0.821, 0.9597], ["B", 0.9106, 0.079, 0.9498], ["La", 0.8512, 0.8248, 0.8612], ["La", 0.5497, 0.142, 0.6762], ["O", 0.3588, 0.1854, 0.7409], ["O", 0.0075, 0.0777, 0.6348], ["B", 0.9162, 0.5179, 0.8632], ["B", 0.0541, 0.4025, 0.7917], ["O", 0.417, 0.03, 0.7174], ["B", 0.5966, 0.4537, 0.8805], ["O", 0.7526, 0.7407, 0.8129], ["La", 0.0113, 0.3498, 0.9274], ["O", 0.8657, 0.6455, 0.6352], ["O", 0.2824, 0.868, 0.8651], ["O", 0.3323, 0.8966, 0.6624], ["O", 0.962, 0.484, 0.888], ["O", 0.6715, 0.773, 0.6316], ["O", 0.3621, 0.2006, 0.6314], ["O", 0.6184, 0.3145, 0.633], ["O", 0.0645, 0.9665, 0.7885], ["O", 0.0204, 0.6802, 0.7892], ["B", 0.7056, 0.9815, 0.8814], ["O", 0.307, 0.1581, 0.9608], ["O", 0.4878, 0.3249, 0.6719], ["O", 0.6814, 0.8511, 0.8909], ["O", 0.8118, 0.4144, 0.8471], ["O", 0.3017, 0.668, 0.8973], ["O", 0.5912, 0.4233, 0.9085], ["La", 0.6425, 0.4661, 0.8173], ["O", 0.845, 0.6235, 0.9622], ["B", 0.3799, 0.512, 0.713], ["B", 0.4564, 0.1601, 0.7295], ["O", 0.0287, 0.6598, 0.6723], ["O", 0.9799, 0.6597, 0.8557], ["O", 0.6812, 0.587, 0.8703], ["B", 0.2072, 0.5386, 0.8296], ["O", 0.8282, 0.8338, 0.6843], ["La", 0.1775, 0.8519, 0.82], ["O", 0.394, 0.509, 0.741], ["O", 0.512, 0.3486, 0.8614], ["O", 0.2417, 0.7813, 0.765], ["B", 0.8754, 0.7826, 0.7056], ["B", 0.0731, 0.0434, 0.8117], ["O", 0.5947, 0.2583, 0.7239], ["B", 0.4213, 0.8472, 0.6485], ["La", 0.7614, 0.9642, 0.6589], ["La", 0.2713, 0.2871, 0.7699], ["O", 0.8019, 0.047, 0.8602], ["O", 0.969, 0.4982, 0.9608], ["B", 0.4318, 0.7248, 0.6916], ["O", 0.2229, 0.4199, 0.9019], ["B", 0.5037, 0.122, 0.8194], ["O", 0.1707, 0.4524, 0.7755], ["O", 0.5347, 0.5161, 0.9621], ["B", 0.4945, 0.3256, 0.6408], ["La", 0.8131, 0.4049, 0.7448], ["O", 0.2559, 0.6715, 0.8189], ["B", 0.0975, 0.69, 0.766], ["La", 0.8004, 0.218, 0.8277], ["La", 0.384, 0.6752, 0.7726], ["La", 0.1897, 0.8348, 0.7126], ["B", 0.3258, 0.5586, 0.9025], ["O", 0.7355, 0.5141, 0.7723], ["O", 0.4078, 0.3916, 0.8066], ["O", 0.9594, 0.0022, 0.9642], ["La", 0.4997, 0.8322, 0.9329], ["O", 0.9914, 0.8673, 0.7214], ["O", 0.0029, 0.5302, 0.6317], ["O", 0.5418, 0.0325, 0.8325], ["O", 0.8473, 0.1474, 0.9617], ["La", 0.4441, 0.785, 0.8549], ["O", 0.5023, 0.4573, 0.6313], ["B", 0.2268, 0.9233, 0.6537], ["O", 0.5294, 0.9695, 0.6329], ["O", 0.9188, 0.3243, 0.7828], ["La", 0.2274, 0.2096, 0.6704], ["O", 0.4844, 0.636, 0.6974], ["O", 0.9398, 0.3698, 0.7004], ["O", 0.3051, 0.6898, 0.7026], ["O", 0.3207, 0.9502, 0.921], ["O", 0.7561, 0.1395, 0.6893], ["O", 0.1881, 0.8689, 0.9618], ["O", 0.0295, 0.629, 0.7411], ["O", 0.3741, 0.1045, 0.8256], ["La", 0.3681, 0.3588, 0.9335], ["O", 0.4486, 0.9865, 0.9629], ["B", 0.998, 0.206, 0.6404], ["O", 0.6512, 0.7718, 0.7705], ["La", 0.7021, 0.6651, 0.9282], ["O", 0.9488, 0.1071, 0.9219], ["O", 0.6099, 0.2339, 0.8052], ["O", 0.2761, 0.413, 0.6967], ["O", 0.9916, 0.2179, 0.6735], ["O", 0.3396, 0.713, 0.6349], ["B", 0.6517, 0.7598, 0.7993], ["B", 0.9674, 0.6189, 0.6465], ["B", 0.8395, 0.494, 0.9609], ["O", 0.1074, 0.1815, 0.8102], ["O", 0.9538, 0.8126, 0.905], ["O", 0.5421, 0.7551, 0.8139], ["O", 0.2716, 0.1662, 0.893], ["O", 0.8691, 0.1911, 0.6307], ["O", 0.3262, 0.6768, 0.9595], ["B", 0.3208, 0.9431, 0.9502], ["O", 0.791, 0.6433, 0.7126], ["O", 0.4597, 0.5959, 0.91], ["La", 0.8627, 0.751, 0.7647], ["O", 0.1573, 0.8841, 0.6293], ["La", 0.6662, 0.5983, 0.6676], ["La", 0.44, 0.1032, 0.8799], ["La", 0.1168, 0.7246, 0.8992], ["O", 0.0736, 0.4284, 0.8215], ["O", 0.1327, 0.3305, 0.6332], ["O", 0.7196, 0.3698, 0.9623], ["O", 0.5045, 0.8356, 0.6735]]}, "definitions": "The barrier for holes is the channel's valence edge less the insulator's, and that for electrons is the insulator's conduction edge less the channel's. By our own rule, the glass's valence edge passes over one filled level for every 20 anions, which in oxides usually puts it 0.2 to 0.7 eV under the highest, and with nitrogen can put it further. Its conduction edge passes over up to as many empty levels that are spread over fewer than ten atoms.", "run_times": ["r²SCAN and HSE06 on the channel's crystal (4 atoms): 11 s on 16 vCPUs (Intel Xeon).", "melt, quench and vibrations of the glass with PET-MAD, 6 runs (105 atoms): 2,543 to 3,599 s each on 4 vCPUs (AMD EPYC).", "r²SCAN relaxation of the glass in the DFT code, 6 runs (105 atoms): 509 to 1,582 s each on 16 vCPUs (AMD EPYC, Intel Xeon).", "levels of the glass in the DFT code, once with HSE06 and twice with dielectric-dependent PBE0, 6 runs (105 atoms): 310 to 677 s each on 16 vCPUs (AMD EPYC, Intel Xeon).", "melt and quench of the insulator on the channel with PET-MAD, 10 runs (292 atoms): 1,561 to 2,858 s each on 16 vCPUs (AMD EPYC).", "r²SCAN relaxation of the stack in the DFT code, 10 runs (382 atoms): 406 to 1,367 s each on 16 vCPUs (AMD EPYC, Intel Xeon)."]}